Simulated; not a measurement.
{"formula": "C4H12I3O2S2Tl", "space_group": "C2/c", "property": "electric field gradients and quadrupole couplings", "method": {"name": "r²SCAN+rVV10", "program": "dft", "known_error": "In our tests on 74 crystals, 83 quadrupole couplings of various elements lay typically 10% from the measured ones, and within 25% four times in five, though small ones can be far off."}, "notes": ["The gradients are for atoms at rest. Vzz is the tensor's principal value of largest size. A coupling is the size of eQVzz/h, for the isotope's tabulated quadrupole moment Q (Stone, IAEA, INDC(NDS)-0833, 2021). A site's number counts its element's sites in the structure's order.", "Spin–orbit coupling is left out, which can move the gradients at and beside Tl and I. In our tests it moved some heavy elements' by next to nothing, and Bi's in Bi₂Se₃ by over half.", "We haven't compared a gradient at Tl with measurement, so the known error doesn't cover it.", "Our tests had no ²H. Where water or a CH₃, NH₃ or NH₄ group turns, a measured coupling is an average, and can be far smaller.", "The remaining notes are on the crystal's structure and ground state.", "In a crystal of molecules, the gap in r²SCAN+rVV10 was typically 35 to 45% narrower than by G₀W₀ in our tests.", "With spin–orbit coupling a gap in r²SCAN+rVV10 is usually too narrow, so it needn't be nearer the real one than the gap without."], "structure": {"cell": {"a": 9, "b": 14.952, "c": 11.94, "beta": 103.23}, "sites": [["Tl", "4e", 0, 0.2217, 0.25], ["H", "8f", 0.0493, 0.1408, 0.6231], ["H", "8f", 0.0939, 0.0637, 0.8546], ["H", "8f", 0.1339, 0.1821, 0.8626], ["H", "8f", 0.1045, 0.3951, 0.8567], ["H", "8f", 0.1224, 0.3382, 0.9922], ["H", "8f", 0.1422, 0.4582, -0.0129], ["C", "8f", 0.0728, 0.1275, 0.8928], ["C", "8f", 0.1604, 0.3945, 0.9478], ["O", "8f", 0.1265, 0.2122, 0.0912], ["S", "8f", 0.1406, 0.1176, 0.0453], ["I", "4e", 0, 0.4056, 0.25], ["I", "8f", 0.2521, 0.3695, 0.6157]], "relaxed_in": "r²SCAN+rVV10", "starting_structure": "a measured one from the Crystallography Open Database"}, "values": {"sites": {"Tl": {"Vzz_1e21_V_per_m2": 22.1, "asymmetry": 0.13}, "H1": {"Vzz_1e21_V_per_m2": 2.76, "asymmetry": 0.04, "isotope": "2H", "quadrupole_coupling_size_MHz": 0.191, "highest_NQR_line_MHz": 0.145}, "H2": {"Vzz_1e21_V_per_m2": 2.72, "asymmetry": 0.04, "isotope": "2H", "quadrupole_coupling_size_MHz": 0.188, "highest_NQR_line_MHz": 0.143}, "H3": {"Vzz_1e21_V_per_m2": 2.71, "asymmetry": 0.03, "isotope": "2H", "quadrupole_coupling_size_MHz": 0.188, "highest_NQR_line_MHz": 0.142}, "H4": {"Vzz_1e21_V_per_m2": 2.8, "asymmetry": 0.04, "isotope": "2H", "quadrupole_coupling_size_MHz": 0.194, "highest_NQR_line_MHz": 0.147}, "H5": {"Vzz_1e21_V_per_m2": 2.63, "asymmetry": 0.03, "isotope": "2H", "quadrupole_coupling_size_MHz": 0.182, "highest_NQR_line_MHz": 0.138}, "H6": {"Vzz_1e21_V_per_m2": 2.78, "asymmetry": 0.04, "isotope": "2H", "quadrupole_coupling_size_MHz": 0.192, "highest_NQR_line_MHz": 0.146}, "C1": {"Vzz_1e21_V_per_m2": 2.32, "asymmetry": 0.08}, "C2": {"Vzz_1e21_V_per_m2": 2.45, "asymmetry": 0.26}, "O": {"Vzz_1e21_V_per_m2": 16.4, "asymmetry": 0.13, "isotope": "17O", "quadrupole_coupling_size_MHz": 10.1, "highest_NQR_line_MHz": 3.03}, "S": {"Vzz_1e21_V_per_m2": -20.6, "asymmetry": 0.41, "isotope": "33S", "quadrupole_coupling_size_MHz": 34.5, "highest_NQR_line_MHz": 17.8}, "I1": {"Vzz_1e21_V_per_m2": 72.2, "asymmetry": 0.05, "Vzz_axis": "along b (towards a neighbouring Tl)", "isotope": "127I", "quadrupole_coupling_size_MHz": 1202, "highest_NQR_line_MHz": 360}, "I2": {"Vzz_1e21_V_per_m2": 65.9, "asymmetry": 0.04, "Vzz_axis": "towards a neighbouring Tl", "isotope": "127I", "quadrupole_coupling_size_MHz": 1097, "highest_NQR_line_MHz": 329}}}, "ground_state": {"method": "r²SCAN+rVV10", "program": "dft", "energy_above_hull_meV_per_atom": 129, "magnetic_order": "none"}, "notes_on_the_results": {"notes": ["By Löwdin's projections, I1's p orbital along the axis of Vzz holds 1.44 electrons, and the two across it 1.93 each on average; I2's p orbital along the axis of Vzz holds 1.47 electrons, and the two across it 1.93 each on average. These counts move charge from anions to cations, so they compare only between sites with like neighbours, and to about 0.03 electron. In our tests such counts followed large changes of a gradient, but not always those of about 10%."]}, "run_times": {"this_property": ["r²SCAN+rVV10 single point with electric field gradients (48 atoms, 63 k-points): 30 s on 16 vCPUs (Intel Xeon).", "r²SCAN+rVV10 single point (48 atoms, 63 k-points): 48 s on 16 vCPUs (Intel Xeon).", "Together these used 21 vCPU-minutes."]}}